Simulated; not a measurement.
{"formula": "Mn3Pd5", "space_group": "P4/mmm", "property": "plasma frequency and Fermi velocity", "method": {"name": "r²SCAN", "program": "The DFT code and BoltzTraP2 26.3.1", "known_error": "In our tests on 28 metals, its plasma frequencies missed the measured ones by 13% in the median and were mostly too high, most of all in the magnets Fe and FeSn, at 1.7 and 2.6 times the measured."}, "notes": ["BoltzTraP2 interpolated the bands from 429 irreducible k-points. The sums over the Fermi surface are at 300 K, without spin–orbit coupling, averaged over magnetic domains. The plasma frequency is Drude's, unscreened. All electrons are taken to have one mean free path λ, which isn't calculated. Correlations that make electrons heavier are left out.", "These are the figures of the magnetic order that is given, and can change much with that order.", "The remaining notes are on the crystal's structure and ground state.", "r²SCAN can give a metal moments that are too large, or that the real one lacks, and can choose the wrong order.", "r²SCAN's large moments on Mn made several metals' volumes over 5% too large in our tests."], "caution": "The crystal's structure or ground state is in some doubt; see the notes after the results.", "values": {"plasma_frequency_eV": 3.92, "rms_fermi_velocity_1e5_m_per_s": 5.83, "resistivity_times_mean_free_path_1e-16_ohm_m2": 20.5, "lowest_plasma_frequency_eV": 3.25, "highest_plasma_frequency_eV": 4.22, "resistivity_times_mean_free_path_along_best_axis_1e-16_ohm_m2": 17.5, "resistivity_times_mean_free_path_along_worst_axis_1e-16_ohm_m2": 31.2}, "structure": {"cell": {"a": 2.844, "c": 14.604}, "sites": [["Mn", "1a", 0, 0, 0], ["Mn", "2h", 0.5, 0.5, 0.375], ["Pd", "1b", 0, 0, 0.5], ["Pd", "2g", 0, 0, 0.2563], ["Pd", "2h", 0.5, 0.5, 0.1202]], "relaxed_in": "r²SCAN", "starting_structure": "a calculated one from the Alexandria database"}, "ground_state": {"method": "r²SCAN", "program": "dft", "energy_above_hull_meV_per_atom": 20, "magnetic_order": "antiferromagnetic"}, "notes_on_the_results": {"notes": ["The plasma frequency is 4.22 eV in the ab plane and 3.25 along c, with a root mean square of 3.92. On their own k-mesh, these sums have 0.26 states per eV and atom at the Fermi level.", "The resistivity times λ is 17.5 × 10⁻¹⁶ Ω m² in the ab plane and 31.2 along c, with a harmonic mean of 20.5.", "The remaining notes are on the crystal's structure and ground state.", "Another structure of this formula, one from the Materials Project in space group Cmmm, lies 18 meV per atom below the crystal.", "In its magnetic order, a distortion strains the crystal by up to 0.3%, which is averaged out in the structure that is given."]}, "run_times": {"this_property": ["r²SCAN single point with band energies, 8 runs (16 atoms, 396 k-points, spin-polarised): from 31 s (bands at 75 k-points) to 57 s (bands at 215 k-points) on 16 vCPUs (AMD EPYC), summing to 6.7 min.", "BoltzTraP2, band interpolation and Boltzmann transport, 3 runs (16 atoms): from 7 s (16 bands, 75 irreducible k-points) to 11 s (18 bands, 429 irreducible k-points) on 4 vCPUs (AMD EPYC), summing to 27 s.", "Together these used 1.8 vCPU-hours."]}}